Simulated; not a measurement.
{"formula": "CoRh4Ga3", "space_group": "Pmmm", "property": "altermagnetism and spin splitting", "method": {"name": "r²SCAN", "program": "dft", "known_error": "Its classing of a given order agreed with a second analysis for all 137 antiferromagnets in our tests, so it is as sure as the calculated order and structure."}, "notes": ["The remaining notes are on the crystal's structure and ground state.", "r²SCAN puts the magnetic metals Cr, Fe and Co too low in energy beside many of their compounds, so one that has been made can seem unstable, most of all where that element is among its competing phases.", "r²SCAN can give a metal moments that are too large, or that the real one lacks, and can choose the wrong order."], "values": {"is_altermagnet": false, "largest_spin_moment_within_a_sphere_μB": 2.17}, "structure": {"cell": {"a": 2.995, "b": 4.213, "c": 8.462}, "sites": [["Co", "1a", 0, 0, 0], ["Rh", "1f", 0.5, 0.5, 0], ["Rh", "1h", 0.5, 0.5, 0.5], ["Rh", "2s", 0.5, 0, 0.2557], ["Ga", "1c", 0, 0, 0.5], ["Ga", "2r", 0, 0.5, 0.2417]], "relaxed_in": "r²SCAN", "starting_structure": "a calculated one from the Alexandria database"}, "ground_state": {"method": "r²SCAN", "program": "dft", "energy_above_hull_meV_per_atom": 16, "magnetic_order": "antiferromagnetic"}, "notes_on_the_results": {"notes": ["In the calculated order, spins are parallel out to 3.00 Å, and opposed in all of the Co–Co pairs at 4.21 Å and in all at 5.17 Å. The real crystal's pattern can be another.", "It isn't an altermagnet, since a translation takes one spin's atoms to the other's, which makes the two spins' bands the same at every k-point. None of the orders that were searched is one."]}}